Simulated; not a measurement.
{"film": "amorphous InGaZnO₄ of low density (5.24 g/cm³)", "defect": "an oxygen vacancy", "method": "Plane-wave PAW DFT in VASP 6.6.1, with the potentials In_d, Ga_d_GW, Zn, O and H, at 450 eV, in a periodic amorphous cell of about 72 metal atoms, made self-consistent at the one k-point (¼, ¼, ¼). Each run begins with a rough one in PBEsol, which in a charged cell gives a BRMIX warning, as it starts from neutral atoms. Every run is a single point at a structure that r²SCAN relaxed in our DFT code, in a cell that a learned potential had quenched. A defect's structure is a minimum from a search about one site. It needn't be the lowest there, nor its charge the stable one. The cell has one defect for about 100 O, and a uniform background cancels any charge. Its O are matched to the perfect film's by the least movement, which also names any vacant site, and a distance from the defect is from the nearest of that site and its H. The O K edge is the absorption of X-rays by one O's 1s electron, in the dipole approximation, as the mean of three polarisations. The cell is made self-consistent, without spin, with a whole 1s electron or half of one taken from that O and from the cell, in the meta-GGA r²SCAN or LAK. With that density held, the empty levels are found at four special k-points. A line's energy is its level, plus the cost in total energy of the whole hole in the same functional, plus one constant for each method, which puts crystalline ZnO's highest peak at 537.6 eV, the median of seven published spectra, which span 1.1 eV. Lines are Gaussians, 1 eV wide at half height, and there are no vibrations or excitations of a second electron. Everything is for 528 to 548 eV. The edge is where the cross-section first reaches 0.25 Mb, the mean energy is weighted by it, and a peak is a maximum that stands out by 3% of the highest. An initial-state shift is the depth of r²SCAN's 1s level with no hole, less the mean in the perfect cell. For that, the levels of the half of the atoms that lie furthest from the defect are aligned with the perfect cell's. The O is the hydroxyl's, or at a vacancy the one within 4 Å whose level the vacancy changes most, up or down. It's compared with the O at the same site of the perfect film. A film's spectrum would be the mean over all its O. In, Ga and Zn count as bonded to O within 2.65, 2.35 and 2.5 Å, and to H within 2.45, 2.2 and 2.25, and H to O within 1.3.", "film's_making": "The film is modelled by 8 cubic, periodic and stoichiometric cells of 168 atoms, with no surface and no hydrogen of their own. A learned potential cooled each from a melt, at 10 K/ps from 1,900 to 700 K, in a swollen box that it then released, which left it less dense, with wider voids. r²SCAN relaxed the cells to zero pressure, though a cube keeps a shear stress of about 1 GPa, and aged them: it put a vacancy (neutral, and +2) or a proton at each O, or a hydride beside each metal atom, relaxed, undid that and relaxed again, and kept any form that was over 0.04 eV lower with no O–O or metal–metal bond. A wider search can still find lower ones. A sputtered or ALD film isn't made so, and its structure may differ.", "known_errors": "At three sites in r²SCAN with a whole hole, a 3×3×3 mesh in place of the four k-points changed the cross-section by 1% on average, and moved the edge and peaks by at most 0.1 eV, though a faint peak can come or go. No larger cell was tried, and no second code has repeated a spectrum.", "lab_check": "Six measured peaks of crystalline β-Ga₂O₃, In₂O₃ and Mg(OH)₂ were compared with our nearest ones. On the scale that we had fixed beforehand, from the highest peaks of ZnO and MgO, r²SCAN's with a whole hole were 1.0 eV off on average, or 30% of the peaks' spacing, which misses our bar of 15%. That matched different peaks of MgO, so after seeing the spectra we set the scale here on ZnO alone. On it the miss is 0.5 eV (15%) with a whole hole in either functional, which is no fresh test. Half a hole does as well on the oxides, but gives no separate first peak in the hydroxide. The heights weren't checked, and we found no measured spectrum of a film like these or of a defect.", "series": "O K edges: oxygen vacancies in amorphous InGaZnO₄ of low density (5.24 g/cm³)", "cell": {"name": "cell 1, site 167", "atoms_with_no_defect": "In24 Ga24 Zn24 O96", "side_Å": 13.43, "film's_density_g/cm³": 5.24}, "charge": "0", "metals_about_the_vacant_site_in_the_perfect_film": "InGaZn", "atoms_within_4_Å_of_the_defect_or_described_below,_by_their_numbers_in_this_cell,_xyz_in_Å": "the vacant site: 0.00 0.00 0.00; Zn 51: 1.35 -0.26 0.77; Ga 38: -0.19 1.71 0.56; O 112: -1.25 -1.68 0.43; In 23: -1.55 -1.31 -1.51; Zn 53: -1.53 -0.64 2.02; O 161: -1.50 1.31 1.84; O 163: -1.21 2.22 -0.99; In 18: 0.16 1.78 -2.53; O 80: 2.42 -1.86 0.58; O 146: 1.82 0.93 2.40; O 159: 0.77 -2.31 -2.05; O 73: -0.96 -0.08 -3.04; O 122: 0.00 -1.20 3.06; O 76: 0.46 3.43 1.05; O 99: 1.66 0.54 -3.27; Ga 40: 0.91 0.21 3.81; Zn 68: -1.75 -3.58 0.29", "O": "atom 122", "is": "the most changed O within 4 Å", "neighbours_(and_how_many_O_each_metal_has)": "Ga at 1.84 Å (4 O), Zn at 1.94 Å (4 O), In at 2.08 Å (5 O)", "from_the_defect_Å": 3.29, "in_the_perfect_film": "Ga at 1.89 Å (4 O), Zn at 1.94 Å (4 O), In at 2.17 Å (5 O), Zn at 2.21 Å (4 O)", "moved_from_there_Å": 0.26, "initial-state_shift_in_r²SCAN_eV": -0.19, "of_which_the_change_from_the_perfect_film_eV": -0.87, "absorption_in_the_perfect_film": {"cross-section_in_Mb_at_every_0.5_eV_from_528_eV": {"r²SCAN, whole hole": "0.00 0.00 0.00 0.00 0.00 0.00 0.00 0.02 0.10 0.26 0.45 0.69 0.90 1.04 1.20 1.29 1.38 1.41 1.17 0.88 0.69 0.57 0.48 0.40 0.37 0.35 0.36 0.37 0.37 0.34 0.30 0.26 0.22 0.21 0.22 0.24 0.29 0.32 0.32 0.34 0.38", "r²SCAN, half a hole": "0.00 0.00 0.00 0.00 0.00 0.00 0.01 0.06 0.15 0.26 0.40 0.53 0.62 0.82 1.08 1.21 1.42 1.64 1.67 1.41 1.07 0.87 0.72 0.60 0.53 0.50 0.50 0.50 0.48 0.44 0.37 0.30 0.27 0.26 0.28 0.31 0.33 0.32 0.32 0.36 0.40", "LAK, whole hole": "0.00 0.00 0.00 0.00 0.00 0.00 0.01 0.03 0.13 0.30 0.49 0.70 0.90 1.09 1.24 1.30 1.40 1.28 1.00 0.78 0.61 0.53 0.47 0.39 0.35 0.34 0.36 0.36 0.35 0.33 0.29 0.25 0.22 0.22 0.23 0.27 0.30 0.31 0.31 0.34 0.38"}, "peaks_in_eV_(and_Mb)": {"r²SCAN, whole hole": "536.3 (1.43)", "r²SCAN, half a hole": "536.8 (1.69)", "LAK, whole hole": "536.0 (1.41)"}, "edge_eV": {"r²SCAN, whole hole": 532.48, "r²SCAN, half a hole": 532.47, "LAK, whole hole": 532.36}, "mean_energy_eV": {"r²SCAN, whole hole": 538.13, "r²SCAN, half a hole": 538.48, "LAK, whole hole": 538.09}}, "absorption_with_the_defect": {"cross-section_in_Mb_at_every_0.5_eV_from_528_eV": {"r²SCAN, whole hole": "0.00 0.00 0.00 0.00 0.00 0.01 0.05 0.11 0.21 0.38 0.61 0.64 0.62 0.71 0.86 1.13 1.35 1.28 1.11 0.93 0.75 0.63 0.57 0.51 0.43 0.37 0.37 0.39 0.42 0.41 0.34 0.29 0.28 0.28 0.30 0.30 0.29 0.28 0.28 0.29 0.30", "r²SCAN, half a hole": "0.00 0.00 0.00 0.00 0.01 0.03 0.07 0.13 0.23 0.40 0.50 0.49 0.54 0.61 0.74 1.01 1.28 1.43 1.39 1.24 1.09 0.97 0.86 0.72 0.58 0.52 0.52 0.55 0.57 0.49 0.41 0.37 0.36 0.37 0.36 0.33 0.32 0.31 0.32 0.32 0.33", "LAK, whole hole": "0.00 0.00 0.00 0.00 0.00 0.02 0.06 0.12 0.22 0.41 0.61 0.62 0.63 0.75 0.95 1.19 1.27 1.17 1.00 0.85 0.71 0.61 0.54 0.47 0.40 0.36 0.36 0.38 0.41 0.39 0.33 0.30 0.29 0.30 0.31 0.30 0.28 0.27 0.27 0.28 0.29"}, "peaks_in_eV_(and_Mb)": {"r²SCAN, whole hole": "533.3 (0.66), 536.1 (1.35), 542.2 (0.43)", "r²SCAN, half a hole": "536.6 (1.44), 541.8 (0.57)", "LAK, whole hole": "535.9 (1.28), 542.1 (0.41)"}, "edge_eV": {"r²SCAN, whole hole": 532.17, "r²SCAN, half a hole": 532.08, "LAK, whole hole": 532.11}, "mean_energy_eV": {"r²SCAN, whole hole": 538.29, "r²SCAN, half a hole": 538.66, "LAK, whole hole": 538.23}}, "change_from_the_perfect_film_eV": {"edge": {"r²SCAN, whole hole": -0.31, "r²SCAN, half a hole": -0.39, "LAK, whole hole": -0.25}, "mean energy": {"r²SCAN, whole hole": 0.16, "r²SCAN, half a hole": 0.18, "LAK, whole hole": 0.14}}, "run_times": ["r²SCAN ground state, with core levels and field gradients, in VASP, 2 runs (167 to 168 atoms): 711 to 1,159 s each on 16 vCPUs (AMD EPYC).", "r²SCAN single point with a core hole, and its absorption at that density, in VASP, 2 runs (167 to 168 atoms): 2,392 to 2,497 s each on 16 vCPUs (AMD EPYC).", "r²SCAN single point with half a core hole, and its absorption at that density, in VASP, 2 runs (167 to 168 atoms): 2,539 to 3,601 s each on 16 vCPUs (AMD EPYC, Intel Xeon).", "LAK single point with a core hole, and its absorption at that density, in VASP, 2 runs (167 to 168 atoms): 2,409 to 2,630 s each on 16 vCPUs (AMD EPYC, Intel Xeon).", "LAK ground state, with core levels and field gradients, in VASP, 2 runs (167 to 168 atoms): 1,158 to 1,483 s each on 16 vCPUs (AMD EPYC, Intel Xeon)."]}